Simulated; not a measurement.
{"formula": "V5Si", "space_group": "Cmmm", "property": "magnetic moments under pressure", "method": {"name": "r²SCAN, from cells of slightly less and more volume with the shape and atoms relaxed, at 0 K", "program": "dft", "known_error": "In our tests of r²SCAN on three strongly magnetic metals, the net moment's fall with pressure was within 12% of the measured one in two of them, but three times too small in YFe₂, and in 29 crystals whose d ln m/d ln V was 1 or more, another meta-GGA found no magnetic order in half, and typically differed by a factor of two in the rest."}, "caution": "The crystal's structure or ground state is in some doubt; see the notes after the results.", "values": {"log_moment_slope_with_log_volume": 12.8, "hydrostatic_bulk_modulus_GPa": 184}, "structure": {"cell": {"a": 4.076, "b": 12.319, "c": 3.12}, "sites": [["V", "2a", 0, 0, 0], ["V", "4i", 0, 0.3305, 0], ["V", "4j", 0, 0.1595, 0.5], ["Si", "2c", 0.5, 0, 0.5]], "relaxed_in": "r²SCAN", "starting_structure": "a calculated one from the Alexandria database"}, "ground_state": {"method": "r²SCAN", "program": "dft", "energy_above_hull_meV_per_atom": 69, "magnetic_order": "antiferromagnetic", "kind_of_order_is_decided_in_this_method": false}, "notes_on_the_results": {"notes": ["With 2% less and more volume (steps of 0.02 in ln V), and the shape and atoms relaxed, in the same magnetic order, the pressure changes by +3.87 and −3.50 GPa, which is a bulk modulus of 184 GPa. Each 1% of volume changes a by 0.34%, b by 0.32% and c by 0.34%.", "The integral of the spin density's size, which is 0.31 μB per atom, changes by −25.65% when squeezed and by +25.61% when stretched, so d ln m/d ln V is 12.81.", "The remaining notes are on the crystal's structure and ground state.", "The magnetic order is undecided, since the lowest states are too close to rank with confidence. Only some starts reach its moments, and DFT often gives such a metal moments that the real one lacks, so this one's may not be real."]}, "run_times": {"this_property": ["r²SCAN relaxation in a fixed cell, 10 runs (12 atoms, 540 k-points, spin-polarised): from 23 s (2 steps) to 60 s (4 steps) on 16 vCPUs (AMD EPYC), summing to 6.2 min."]}}